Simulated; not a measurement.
{"formula": "CuS2O7", "space_group": "P-1", "property": "Bader charges", "method": {"name": "r²SCAN+U (U = 3 eV on Cu), with Bader's analysis of the density", "program": "our DFT code", "known_error": "In our tests on over 100 crystals, our DFT code's and VASP's mean charges of an element differed by 0.01 e in the median, and by about 0.3 e at most, in perchlorates, where our DFT code's match a calculation with all the electrons."}, "notes": ["Sites are numbered by element in the order of the structure's list, and are given only where an element's atoms differ by 0.05 e or more.", "A Bader charge is not an oxidation state: in a salt it's usually smaller, and in an alloy it also counts how the atoms share the space.", "Our own script averages the atoms' charges, and gives any maximum of the density on a bond between two like atoms of a non-metal or metalloid to those atoms.", "The remaining notes are on the crystal's structure and ground state.", "In our tests on ten oxides and oxychlorides of divalent Cu, the gap in r²SCAN with a U missed measured ones by 0.4 eV on average, and was from 1.0 too narrow to 0.4 too wide.", "r²SCAN+U can choose the wrong magnetic order, or give one to a crystal that really has none."], "structure": {"cell": {"a": 5.021, "b": 6.792, "c": 8.188, "alpha": 88.44, "beta": 90.02, "gamma": 77.78}, "sites": [["Cu", "1a", 0, 0, 0], ["Cu", "1h", 0.5, 0.5, 0.5], ["S", "2i", 0.0433, 0.6339, 0.7404], ["S", "2i", 0.3723, 0.2469, 0.8142], ["O", "2i", 0.0804, 0.2036, 0.1556], ["O", "2i", 0.1466, 0.4678, 0.333], ["O", "2i", 0.1624, 0.1271, 0.8206], ["O", "2i", 0.2238, 0.4729, 0.871], ["O", "2i", 0.2446, 0.6913, 0.6296], ["O", "2i", 0.4145, 0.8069, 0.0668], ["O", "2i", 0.4542, 0.2683, 0.6454]], "relaxed_in": "r²SCAN+U (U = 3 eV on Cu)", "starting_structure": "a guess, made by putting other elements into another crystal's structure, and relaxing or resizing it with learned potentials"}, "values": {"mean_charges_e": {"Cu": 1.43, "S": 4.01, "O": -1.35}, "charges_of_unlike_sites_e": {"O1": -1.37, "O2": -1.39, "O3": -1.35, "O4": -1.27, "O5": -1.34, "O6": -1.38, "O7": -1.36}, "mean_basin_volumes_Å3": {"Cu": 9.0, "S": 3.7, "O": 15.6}}, "ground_state": {"method": "r²SCAN+U", "program": "our DFT code", "energy_above_hull_meV_per_atom": 0, "magnetic_order": "antiferromagnetic"}, "notes_on_the_results": {"notes": ["The basins leave out 8% of the cell, where the density is under 0.001 electrons per bohr³."]}, "run_times": {"this_property": ["Our DFT code, r²SCAN+U single point with Bader charges (40 atoms, 90 k-points, spin-polarised): 71 s on 16 vCPUs (AMD EPYC)."]}}